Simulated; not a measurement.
{"formula": "C12H7Cl3", "space_group": "P-1", "property": "electric field gradients and quadrupole couplings", "method": {"name": "r²SCAN+rVV10", "program": "dft", "known_error": "In our tests on 74 crystals, 83 quadrupole couplings of various elements lay typically 10% from the measured ones, and within 25% four times in five, though small ones can be far off."}, "notes": ["The gradients are for atoms at rest. Vzz is the tensor's principal value of largest size. A coupling is the size of eQVzz/h, for the isotope's tabulated quadrupole moment Q (Stone, IAEA, INDC(NDS)-0833, 2021). A site's number counts its element's sites in the structure's order.", "Our tests had no ²H. Where water or a CH₃, NH₃ or NH₄ group turns, a measured coupling is an average, and can be far smaller.", "The remaining notes are on the crystal's structure and ground state.", "In a crystal of molecules, the gap in r²SCAN+rVV10 was typically 35 to 45% narrower than by G₀W₀ in our tests."], "caution": "Some of these results are doubtful; see the notes after them.", "values": {"sites": {"C1": {"Vzz_1e21_V_per_m2": 2.97, "asymmetry": 0.15}, "C2": {"Vzz_1e21_V_per_m2": -3.12, "asymmetry": 0.83}, "C3": {"Vzz_1e21_V_per_m2": 2.27, "asymmetry": 0.15}, "C4": {"Vzz_1e21_V_per_m2": 2.16, "asymmetry": 0.78}, "C5": {"Vzz_1e21_V_per_m2": 3.0, "asymmetry": 0.12}, "C6": {"Vzz_1e21_V_per_m2": 2.13, "asymmetry": 0.3}, "C7": {"Vzz_1e21_V_per_m2": 2.71, "asymmetry": 0.22}, "C8": {"Vzz_1e21_V_per_m2": 3.04, "asymmetry": 0.13}, "C9": {"Vzz_1e21_V_per_m2": 2.92, "asymmetry": 0.17}, "C10": {"Vzz_1e21_V_per_m2": 2.27, "asymmetry": 0.19}, "C11": {"Vzz_1e21_V_per_m2": -2.86, "asymmetry": 0.95}, "C12": {"Vzz_1e21_V_per_m2": -2.91, "asymmetry": 0.99}, "H1": {"Vzz_1e21_V_per_m2": 2.85, "asymmetry": 0.08, "isotope": "2H", "quadrupole_coupling_size_MHz": 0.197, "highest_NQR_line_MHz": 0.152}, "H2": {"Vzz_1e21_V_per_m2": 2.89, "asymmetry": 0.06, "isotope": "2H", "quadrupole_coupling_size_MHz": 0.2, "highest_NQR_line_MHz": 0.153}, "H3": {"Vzz_1e21_V_per_m2": 2.88, "asymmetry": 0.07, "isotope": "2H", "quadrupole_coupling_size_MHz": 0.199, "highest_NQR_line_MHz": 0.153}, "H4": {"Vzz_1e21_V_per_m2": 2.89, "asymmetry": 0.06, "isotope": "2H", "quadrupole_coupling_size_MHz": 0.2, "highest_NQR_line_MHz": 0.153}, "H5": {"Vzz_1e21_V_per_m2": 2.88, "asymmetry": 0.06, "isotope": "2H", "quadrupole_coupling_size_MHz": 0.199, "highest_NQR_line_MHz": 0.152}, "H6": {"Vzz_1e21_V_per_m2": 2.84, "asymmetry": 0.07, "isotope": "2H", "quadrupole_coupling_size_MHz": 0.196, "highest_NQR_line_MHz": 0.151}, "H7": {"Vzz_1e21_V_per_m2": 2.89, "asymmetry": 0.06, "isotope": "2H", "quadrupole_coupling_size_MHz": 0.2, "highest_NQR_line_MHz": 0.153}, "Cl1": {"Vzz_1e21_V_per_m2": 35.9, "asymmetry": 0.13, "Vzz_axis": "towards a neighbouring C", "isotope": "35Cl", "quadrupole_coupling_size_MHz": 71.0, "highest_NQR_line_MHz": 35.6}, "Cl2": {"Vzz_1e21_V_per_m2": 35.8, "asymmetry": 0.11, "Vzz_axis": "towards a neighbouring C", "isotope": "35Cl", "quadrupole_coupling_size_MHz": 70.8, "highest_NQR_line_MHz": 35.5}, "Cl3": {"Vzz_1e21_V_per_m2": 36.0, "asymmetry": 0.14, "Vzz_axis": "towards a neighbouring C", "isotope": "35Cl", "quadrupole_coupling_size_MHz": 71.2, "highest_NQR_line_MHz": 35.7}}}, "structure": {"cell": {"a": 3.771, "b": 11.356, "c": 12.99, "alpha": 109.76, "beta": 93.7, "gamma": 98.73}, "sites": [["C", "2i", -0.0053, 0.0555, 0.2018], ["C", "2i", 0.0405, 0.7055, 0.8674], ["C", "2i", 0.0447, 0.2886, 0.2373], ["C", "2i", 0.0563, 0.8243, 0.7315], ["C", "2i", 0.072, 0.0473, 0.7629], ["C", "2i", 0.0831, 0.402, 0.1078], ["C", "2i", 0.1771, 0.8101, 0.6292], ["C", "2i", 0.1922, 0.0323, 0.661], ["C", "2i", 0.2448, 0.9132, 0.5941], ["C", "2i", 0.2505, 0.3986, 0.3167], ["C", "2i", 0.2933, 0.5085, 0.1878], ["C", "2i", 0.3739, 0.5071, 0.2935], ["H", "2i", 0.015, 0.4028, 0.026], ["H", "2i", 0.0211, 0.1389, 0.8145], ["H", "2i", 0.0988, 0.0434, 0.1239], ["H", "2i", 0.2216, 0.7177, 0.5771], ["H", "2i", 0.244, 0.1133, 0.6342], ["H", "2i", 0.3224, 0.3982, 0.3986], ["H", "2i", 0.3408, 0.9002, 0.5148], ["Cl", "2i", 0.3149, 0.8312, 0.9719], ["Cl", "2i", 0.3684, 0.3621, 0.604], ["Cl", "2i", 0.4513, 0.6401, 0.1548]], "relaxed_in": "r²SCAN+rVV10", "starting_structure": "a measured one from the Crystallography Open Database"}, "ground_state": {"method": "r²SCAN+rVV10", "program": "dft", "energy_above_hull_meV_per_atom": 193, "magnetic_order": "none"}, "notes_on_the_results": {"notes": ["By Löwdin's projections, Cl1's p orbital along the axis of Vzz holds 1.26 electrons, and the two across it 1.93 each on average; Cl2's p orbital along the axis of Vzz holds 1.26 electrons, and the two across it 1.93 each on average; Cl3's p orbital along the axis of Vzz holds 1.26 electrons, and the two across it 1.93 each on average. These counts move charge from anions to cations, so they compare only between sites with like neighbours, and to about 0.03 electron. In our tests such counts followed large changes of a gradient, but not always those of about 10%.", "Where the asymmetry is near 1, Vzz's sign and axis say little."]}, "run_times": {"this_property": ["r²SCAN+rVV10 single point with electric field gradients (44 atoms, 90 k-points): 21 s on 16 vCPUs (AMD EPYC).", "r²SCAN+rVV10 single point (44 atoms, 90 k-points): 28 s on 16 vCPUs (AMD EPYC).", "Together these used 13 vCPU-minutes."]}}